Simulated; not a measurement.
{"molecule": "IrBr(CO)2", "what": "How bromodicarbonyliridium ionises, takes up an electron and breaks into ions, in the gas", "formula": "C2BrIrO2", "ligands": {"CO": "carbonyl"}, "about": "Each species is calculated as one molecule in vacuum, in its lowest form found. Molecules are chosen to fill series, and some have never been made.", "series": ["The ions of MBr(CO)2, in the gas", "The ions of Ir(CO)2X, in the gas", "The ions of IrBr(CO)ₙ, in the gas", "Ions by the loss of Br from MBr(CO)2, in the gas", "Ions by the loss of X from Ir(CO)2X, in the gas", "Ions by the loss of Br from IrBr(CO)ₙ, in the gas", "Ions by the loss of CO from MBr(CO)2, in the gas", "Ions by the loss of CO from Ir(CO)2X, in the gas", "Ions by the loss of CO from IrBr(CO)ₙ, in the gas"], "method": {"program": "PySCF 2.15.1, with density fitting. Our own code converges most of its orbitals, by direct minimisation, moves the atoms, and does some of its sums in a faster order.", "structures": "Relaxed in ωB97X-D3(BJ) and def2-TZVP (def2-SVP on C and H past 12 atoms), with core potentials beyond Kr, and with diffuse s and p functions for an anion. Differences of its forces gave the harmonic vibrations. Hirshfeld's charges and spins rest on spherical, spin-restricted Hartree–Fock atoms in their ground configurations, with fractional fillings.", "search": "A neutral's shapes, conformers and spins were searched with the learned potential OrbMol-v2, and then with DFT. Each ion was relaxed in its likely spins, first in def2-SVP, from the neutral's structure, from forms that the potential proposed and, with up to 8 atoms, from stretched and bent ones. It's the lowest form that any start reached, even if its bonds changed. Other isomers weren't searched for, and may lie lower.", "energies": "Differences of single points on those structures, with all electrons and scalar relativity (X2C), in x2c-TZVPPall with diffuse s, p and d functions (on H, x2c-TZVPall with a diffuse s). Each electronic state is the lowest found in ωB97X-D3(BJ), and the other methods start from it. Open shells are unrestricted, and so is a singlet where that was found to lower it. The main method is ωB97M-V, whose VV10 term is added after convergence, and B2GP-PLYP is a double hybrid. Each species has the spin that is lowest in ωB97M-V, unless all three other functionals put another lower. PBE0, and r²SCAN more so, tend to spread a hole or an extra electron too widely, which makes such ions too stable. An anion counts only if it holds its electron, in ωB97M-V and at its own structure, since the energy of one that doesn't depends on the basis.", "CCSD(T)": "On BHandHLYP's determinant of the same state, in x2c-QZVPPall with diffuse s to f functions (on H, x2c-TZVPPall with diffuse s and p). The empty orbitals are cut to the natural ones with fillings over about 10⁻⁴, and MP2 adds the rest. The valence is correlated, with the outer core of groups 1 to 12 and the filled d shell of groups 13 and 14. It isn't extrapolated to a complete basis.", "shared_terms": "Every method's value includes the same spin–orbit shift, from two-component X2C with Boettger's screening, in a split-valence basis, with 30% exact and 70% non-collinear Slater exchange, whose spin part is scaled where a transition metal's spin would otherwise change. In tests that scaling itself lowered a state by up to 0.14 eV (2% of an ionisation energy), and which states had it isn't recorded. The shift can also miss much of a degenerate level's lowering, which matters most in small radicals of heavy metals. Adiabatic values and thresholds are for 0 K, with the same unscaled zero-point energies. Vertical ones have none. An affinity is positive where the anion lies below the neutral.", "neutrals_whose_search_was_refined_in_PBE0-D3(BJ)_in_dft": ["Ir(CO)2", "CO"]}, "checks_against_measurements": ["On 24 measured vertical ionisation energies of transition metals' compounds (d⁰ and d¹⁰ halides and oxides, metallocenes and two carbonyls), ωB97M-V is off by a mean of 0.22 eV (2.3%), which passes the limit of 5% that was set beforehand, as do its trends. It had no case like this one, so this counts as unchecked.", "On 23 measured adiabatic ionisation energies of transition metals' compounds (small oxides, carbonyls, Cp compounds and three monofluorides), ωB97M-V is off by a mean of 0.22 eV (2.9%), which passes the limit of 5% that was set beforehand, as do its trends. It had no case like this one, so this counts as unchecked.", "On 36 measured adiabatic electron affinities of transition metals' compounds (mostly oxides and carbonyls, with only two halides), ωB97M-V is off by a mean of 0.20 eV (9.8%), which passes the limit of 12% that was set beforehand, as do its trends. It had no case like this one, so this counts as unchecked.", "On 14 measured vertical detachment energies (two thirds of them of metal halides' closed-shell anions), ωB97M-V is off by a mean of 0.13 eV (2.7%), but that is too few to judge. It gave no value for 1 more. Its mean signed error is -2.0%, and its largest is 0.22 eV. Its differences between related molecules are 17% off, and 5 of the 5 that are clearly not zero have the right sign. The other methods' mean errors are PBE0-D3(BJ) 11.1% on 14, r²SCAN-D4 15.0% on 14, B2GP-PLYP-D3(BJ) 5.4% on 14, CCSD(T) 1.2% on 14.", "On 16 measured thresholds of dissociative ionisation (of halomethanes, three hydrides and three carbonyls), ωB97M-V is off by a mean of 0.25 eV (2.1%), which passes the limit of 3% that was set beforehand, as do its trends. It had no case like this one, so this counts as unchecked.", "Vertical affinities and the other thresholds have no check of their own."], "check_of_the_search": "120 of these molecules, of up to 25 atoms, were drawn at random and calculated again from other starts, with twice the search. Of 63 main-group ones, 59 kept their ionisation energies and adiabatic affinity within 0.05 eV (about 0.5% of an ionisation energy), and in 1 a value changed by over 0.2 eV or only one search found the ion. Of 57 with a transition metal, 54 kept their ionisation energies and adiabatic affinity within 0.05 eV (about 0.5% of an ionisation energy), and in none a value changed by over 0.2 eV or only one search found the ion.", "check_in_a_second_code": "Psi4 1.11 repeated ωB97M-V's single points for 56 small molecules drawn at random, from its own first guess and with no search for the electronic state. Of 99 adiabatic ionisation energies and affinities, 88 agree within 0.02 eV (about 0.2% of an ionisation energy, or 1% of an affinity), and 9 differ by over 0.1 eV. In 8 of those Psi4's total energies are the higher, as they would be if it stopped in a higher state. The median difference is 0.3 meV. ", "doubts": ["Some of these results are doubtful; see the notes after them."], "ionisation": {"vertical_ionisation_energy": {"eV": {"ωB97M-V": 9.39, "PBE0-D3(BJ)": 9.41, "r²SCAN-D4": 9.41, "B2GP-PLYP-D3(BJ)": 9.63, "CCSD(T)": 9.56}, "agreement": "They agree on its sign, and span 0.24 eV (3% of ωB97M-V's).", "of_which_eV": {"spin–orbit": -0.16}}, "adiabatic_ionisation_energy": {"eV": {"ωB97M-V": 9.14, "PBE0-D3(BJ)": 9.24, "r²SCAN-D4": 9.26, "B2GP-PLYP-D3(BJ)": 9.48, "CCSD(T)": 9.36}, "agreement": "They agree on its sign, and span 0.34 eV (4% of ωB97M-V's).", "of_which_eV": {"zero-point": -0.01, "spin–orbit": -0.1}}, "the_ion's_relaxation_from_the_neutral's_structure_in_ωB97M-V_eV": -0.31, "the_orbital_that_is_emptied_in_ωB97M-V": {"percent_on": {"Ir 5d": 77, "Ir 6s": 19}, "rms_radius_Å": 1.2, "without_that_electron_it_is_a": "doublet"}}, "attachment": {"vertical_electron_affinity": {"eV": {"ωB97M-V": 1.66, "PBE0-D3(BJ)": 1.68, "r²SCAN-D4": 1.68, "B2GP-PLYP-D3(BJ)": 1.74, "CCSD(T)": 1.65}, "agreement": "They agree on its sign, and span 0.09 eV (5% of ωB97M-V's).", "of_which_eV": {"spin–orbit": 0.03}}, "adiabatic_electron_affinity": {"eV": {"ωB97M-V": 2.1, "PBE0-D3(BJ)": 2.14, "r²SCAN-D4": 2.21, "B2GP-PLYP-D3(BJ)": 2.22, "CCSD(T)": 2.15}, "agreement": "They agree on its sign, and span 0.12 eV (6% of ωB97M-V's).", "of_which_eV": {"zero-point": 0.05, "spin–orbit": 0.01}}, "anion's_vertical_detachment_energy": {"eV": {"ωB97M-V": 2.61, "PBE0-D3(BJ)": 2.66, "r²SCAN-D4": 2.66, "B2GP-PLYP-D3(BJ)": 2.74, "CCSD(T)": 2.64}, "agreement": "They agree on its sign, and span 0.13 eV (5% of ωB97M-V's).", "of_which_eV": {"spin–orbit": 0.0}}, "the_ion's_relaxation_from_the_neutral's_structure_in_ωB97M-V_eV": -0.42, "the_extra_electron's_orbital_in_the_relaxed_anion_in_ωB97M-V": {"percent_on": {"Ir 5d": 38, "C 2p": 20, "C 2s": 15, "O 2p": 9, "Br 4p": 9, "beyond the free atoms' filled and partly filled shells": 9}, "rms_radius_Å": 2.0, "without_that_electron_it_is_a": "singlet"}}, "breaking": {"a_threshold_is": "The least energy that an electron has to bring, for two parts at rest in their lowest forms. An ion can appear later than that, since no barrier or rate of breaking is calculated, and attachment happens only at the molecule's resonances, which aren't calculated either. A negative threshold means that the step gives out energy. To break a bond into neutrals or an ion pair, an electron usually has to excite the molecule first, which can take several eV more than the energy given. Only the breaks that are listed were calculated, and another, such as one within a ligand or the loss of H2 or HX, may need less.", "breaks": [{"parts": [{"species": "Ir(CO)2", "name": "dicarbonyliridium", "spins": {"Ir(CO)2": "doublet", "Ir(CO)2⁺": "singlet", "Ir(CO)2⁻": "singlet"}, "in_ωB97M-V_eV": {"adiabatic ionisation energy": 8.48, "adiabatic electron affinity": 1.62}}, {"species": "Br", "name": "bromine atom", "spins": {"Br": "doublet", "Br⁺": "triplet", "Br⁻": "singlet"}, "in_ωB97M-V_eV": {"adiabatic ionisation energy": 11.71, "adiabatic electron affinity": 3.23}}], "thresholds": [{"bond dissociation energy at 0 K": "IrBr(CO)2 → Ir(CO)2 + Br", "eV": {"ωB97M-V": 3.17, "PBE0-D3(BJ)": 3.49, "r²SCAN-D4": 3.66, "B2GP-PLYP-D3(BJ)": 3.49, "CCSD(T)": 3.41}, "agreement": "They agree on its sign, and span 0.49 eV (15% of ωB97M-V's).", "of_which_eV": {"zero-point": -0.06, "spin–orbit": -0.41}}, {"dissociative ionisation": "e⁻ + IrBr(CO)2 → Ir(CO)2⁺ + Br + 2 e⁻", "eV": {"ωB97M-V": 11.65, "PBE0-D3(BJ)": 11.94, "r²SCAN-D4": 12.17, "B2GP-PLYP-D3(BJ)": 12.02, "CCSD(T)": 11.85}, "agreement": "They agree on its sign, and span 0.52 eV (4% of ωB97M-V's).", "of_which_eV": {"zero-point": -0.03, "spin–orbit": -0.13}, "dissociation_energy_of_IrBr(CO)2⁺_into_these_in_ωB97M-V_eV": 2.51}, {"dissociative ionisation": "e⁻ + IrBr(CO)2 → Ir(CO)2 + Br⁺ + 2 e⁻", "eV": {"ωB97M-V": 14.88, "PBE0-D3(BJ)": 15.23, "r²SCAN-D4": 15.48, "B2GP-PLYP-D3(BJ)": 15.17, "CCSD(T)": 15.09}, "agreement": "They agree on its sign, and span 0.60 eV (4% of ωB97M-V's).", "of_which_eV": {"zero-point": -0.06, "spin–orbit": -0.46}, "dissociation_energy_of_IrBr(CO)2⁺_into_these_in_ωB97M-V_eV": 5.74}, {"dissociative attachment": "e⁻ + IrBr(CO)2 → Ir(CO)2⁻ + Br", "eV": {"ωB97M-V": 1.54, "PBE0-D3(BJ)": 1.45, "r²SCAN-D4": 1.41, "B2GP-PLYP-D3(BJ)": 1.12, "CCSD(T)": 1.26}, "agreement": "They agree on its sign, and span 0.42 eV (27% of ωB97M-V's).", "of_which_eV": {"zero-point": -0.07, "spin–orbit": -0.12}, "dissociation_energy_of_IrBr(CO)2⁻_into_these_in_ωB97M-V_eV": 3.65}, {"dissociative attachment": "e⁻ + IrBr(CO)2 → Ir(CO)2 + Br⁻", "eV": {"ωB97M-V": -0.06, "PBE0-D3(BJ)": 0.22, "r²SCAN-D4": 0.34, "B2GP-PLYP-D3(BJ)": 0.26, "CCSD(T)": 0.15}, "agreement": "They disagree on its sign, and span 0.40 eV (667% of ωB97M-V's).", "of_which_eV": {"zero-point": -0.06, "spin–orbit": -0.25}, "dissociation_energy_of_IrBr(CO)2⁻_into_these_in_ωB97M-V_eV": 2.04}, {"ion pair": "e⁻ + IrBr(CO)2 → Ir(CO)2⁺ + Br⁻ + e⁻", "eV": {"ωB97M-V": 8.42, "PBE0-D3(BJ)": 8.68, "r²SCAN-D4": 8.85, "B2GP-PLYP-D3(BJ)": 8.78, "CCSD(T)": 8.59}, "agreement": "They agree on its sign, and span 0.43 eV (5% of ωB97M-V's).", "of_which_eV": {"zero-point": -0.03, "spin–orbit": 0.02}}]}, {"parts": [{"species": "IrBr(CO)", "name": "bromo(carbonyl)iridium", "spins": {"IrBr(CO)": "triplet", "IrBr(CO)⁺": "doublet", "IrBr(CO)⁻": "doublet"}, "in_ωB97M-V_eV": {"adiabatic ionisation energy": 9.04, "adiabatic electron affinity": 3.19}}, {"species": "CO", "name": "carbon monoxide", "spins": {"CO": "singlet", "CO⁺": "doublet"}, "in_ωB97M-V_eV": {"adiabatic ionisation energy": 14.21}, "notes": ["No form of CO⁻ was found that holds its electron and lies less than 1 eV above CO, in ωB97X-D3(BJ) and without zero-point energy."]}], "thresholds": [{"bond dissociation energy at 0 K": "IrBr(CO)2 → IrBr(CO) + CO", "eV": {"ωB97M-V": 2.24, "PBE0-D3(BJ)": 2.68, "r²SCAN-D4": 2.93, "B2GP-PLYP-D3(BJ)": 2.83, "CCSD(T)": 2.57}, "agreement": "They agree on its sign, and span 0.69 eV (31% of ωB97M-V's).", "of_which_eV": {"zero-point": -0.12, "spin–orbit": -0.32}}, {"dissociative ionisation": "e⁻ + IrBr(CO)2 → IrBr(CO)⁺ + CO + 2 e⁻", "eV": {"ωB97M-V": 11.28, "PBE0-D3(BJ)": 11.68, "r²SCAN-D4": 11.84, "B2GP-PLYP-D3(BJ)": 11.8, "CCSD(T)": 11.53}, "agreement": "They agree on its sign, and span 0.56 eV (5% of ωB97M-V's).", "of_which_eV": {"zero-point": -0.1, "spin–orbit": -0.19}, "dissociation_energy_of_IrBr(CO)2⁺_into_these_in_ωB97M-V_eV": 2.14}, {"dissociative ionisation": "e⁻ + IrBr(CO)2 → IrBr(CO) + CO⁺ + 2 e⁻", "eV": {"ωB97M-V": 16.45, "PBE0-D3(BJ)": 16.66, "r²SCAN-D4": 16.76, "B2GP-PLYP-D3(BJ)": 16.86, "CCSD(T)": 16.57}, "agreement": "They agree on its sign, and span 0.41 eV (2% of ωB97M-V's).", "of_which_eV": {"zero-point": -0.11, "spin–orbit": -0.32}, "dissociation_energy_of_IrBr(CO)2⁺_into_these_in_ωB97M-V_eV": 7.32}, {"dissociative attachment": "e⁻ + IrBr(CO)2 → IrBr(CO)⁻ + CO", "eV": {"ωB97M-V": -0.95, "PBE0-D3(BJ)": -0.52, "r²SCAN-D4": -0.38, "B2GP-PLYP-D3(BJ)": -0.68, "CCSD(T)": -0.86}, "agreement": "They agree on its sign, and span 0.57 eV (60% of ωB97M-V's).", "of_which_eV": {"zero-point": -0.11, "spin–orbit": -0.27}, "dissociation_energy_of_IrBr(CO)2⁻_into_these_in_ωB97M-V_eV": 1.15}, {"ion pair": "e⁻ + IrBr(CO)2 → IrBr(CO)⁻ + CO⁺ + e⁻", "eV": {"ωB97M-V": 13.26, "PBE0-D3(BJ)": 13.46, "r²SCAN-D4": 13.46, "B2GP-PLYP-D3(BJ)": 13.35, "CCSD(T)": 13.14}, "agreement": "They agree on its sign, and span 0.32 eV (2% of ωB97M-V's).", "of_which_eV": {"zero-point": -0.1, "spin–orbit": -0.27}}]}], "notes": ["In ωB97M-V the lowest dissociative ionisation here is e⁻ + IrBr(CO)2 → IrBr(CO)⁺ + CO + 2 e⁻, at 11.28 eV. It's the lowest in the other methods too.", "In ωB97M-V the lowest dissociative attachment here is e⁻ + IrBr(CO)2 → IrBr(CO)⁻ + CO, at -0.95 eV. It's the lowest in the other methods too."]}, "structures": [{"species": "IrBr(CO)2", "spin": "singlet", "spins_relaxed": ["singlet", "triplet"], "starts_relaxed": {"by the learned potential": 22, "by DFT": 11}, "in_ωB97X-D3(BJ)": {"parts": [{"part": "Ir", "count": 1, "Hirshfeld_charge_e": 0.1}, {"part": "Br", "count": 1, "distances_Å": {"Ir–Br": 2.359}, "Hirshfeld_charge_e": -0.17}, {"part": "CO", "count": 2, "distances_Å": {"Ir–C": 1.827}, "Hirshfeld_charge_e": 0.03}], "angles_degrees": {"Br–Ir–C": [137, 139], "C–Ir–C": [84]}, "zero_point_energy_eV": 0.497, "harmonic_wavenumbers_cm⁻¹": "16 84 114 271 435 453 523 558 561 682 2123 2191", "atoms_Å": "Ir 0.000 0.000 0.000; Br 0.891 -1.380 -1.693; C -0.167 1.780 0.376; O -0.242 2.904 0.556; C -0.864 -0.220 1.592; O -1.400 -0.417 2.580"}}, {"species": "IrBr(CO)2⁺", "spin": "doublet", "⟨S²⟩_in_ωB97M-V": 0.76, "spins_relaxed": ["doublet", "quartet"], "starts_relaxed": {"by the learned potential": 22, "by DFT": 8}, "in_ωB97X-D3(BJ)": {"parts": [{"part": "Ir", "count": 1, "Hirshfeld_charge_e": 0.42, "Hirshfeld_spin": 0.69}, {"part": "Br", "count": 1, "distances_Å": {"Ir–Br": 2.303}, "Hirshfeld_charge_e": 0.11, "Hirshfeld_spin": 0.27}, {"part": "CO", "count": 1, "distances_Å": {"Ir–C": 1.958}, "Hirshfeld_charge_e": 0.24, "Hirshfeld_spin": 0.04}, {"part": "CO", "count": 1, "distances_Å": {"Ir–C": 1.844}, "Hirshfeld_charge_e": 0.23, "Hirshfeld_spin": 0.0}], "angles_degrees": {"Br–Ir–C": [102, 154], "C–Ir–C": [90]}, "zero_point_energy_eV": 0.488, "harmonic_wavenumbers_cm⁻¹": "57 72 102 303 400 410 424 441 525 581 2257 2296", "atoms_Å": "Ir 0.000 0.000 0.000; Br 0.341 -1.883 -1.282; C -0.507 1.870 0.284; O -0.833 2.939 0.371; C -1.375 -0.541 1.103; O -2.213 -0.907 1.756"}}, {"species": "IrBr(CO)2⁻", "spin": "doublet", "⟨S²⟩_in_ωB97M-V": 0.76, "starts_relaxed": {"by the learned potential": 18, "by DFT": 8}, "in_ωB97X-D3(BJ)": {"parts": [{"part": "Ir", "count": 1, "Hirshfeld_charge_e": -0.13, "Hirshfeld_spin": 0.55}, {"part": "Br", "count": 1, "distances_Å": {"Ir–Br": 2.49}, "Hirshfeld_charge_e": -0.43, "Hirshfeld_spin": 0.09}, {"part": "CO", "count": 1, "distances_Å": {"Ir–C": 1.831}, "Hirshfeld_charge_e": -0.21, "Hirshfeld_spin": 0.17}, {"part": "CO", "count": 1, "distances_Å": {"Ir–C": 1.829}, "Hirshfeld_charge_e": -0.23, "Hirshfeld_spin": 0.19}], "angles_degrees": {"Br–Ir–C": [122, 143], "C–Ir–C": [96]}, "zero_point_energy_eV": 0.45, "harmonic_wavenumbers_cm⁻¹": "24 69 94 211 334 350 489 524 552 644 1957 2018", "atoms_Å": "Ir 0.000 0.000 0.000; Br 1.067 -1.100 -1.962; C -0.073 1.823 0.161; O -0.202 2.949 0.416; C -0.865 -0.355 1.572; O -1.423 -0.448 2.588"}}], "notes_on_the_results": {"doubts": ["The spin–orbit shift, which is only rough for a transition metal's ions, is 0.46 eV for e⁻ + IrBr(CO)2 → Ir(CO)2 + Br⁺ + 2 e⁻ (and over 0.3 eV for 3 more thresholds).", "The triplet of Ir(CO)2⁺ lies too close to its singlet to be sure of its spin."]}, "run_times": ["search over shapes, conformers and spins, with the learned potential OrbMol-v2, 2 runs (4 to 6 atoms): 19 to 22 s each on 4 vCPUs (AMD EPYC).", "ωB97X-D3(BJ) relaxations of a neutral species, with its vibrations, and its single points in four functionals and with spin–orbit coupling, and its ions at that structure, its Hartree–Fock orbitals and its dipole in small fields, in PySCF (6 atoms): 1,861 s on 8 vCPUs (Intel Xeon).", "CCSD(T) in a quadruple-zeta basis, in PySCF, 18 runs (4 to 6 atoms): 144 to 2,154 s each on 16 vCPUs (AMD EPYC, Intel Xeon).", "search over the ions' shapes, conformers and spins, with the learned potential OrbMol-v2, 3 runs (4 to 6 atoms): 21 to 35 s each on 4 vCPUs (AMD EPYC).", "ωB97X-D3(BJ) relaxations of a cation, with its vibrations, and its single points in four functionals and with spin–orbit coupling, in PySCF (6 atoms): 1,544 s on 8 vCPUs (AMD EPYC).", "ωB97X-D3(BJ) relaxations of an anion, with its vibrations, and its single points in four functionals and with spin–orbit coupling, in PySCF (6 atoms): 1,248 s on 8 vCPUs (AMD EPYC).", "ωB97X-D3(BJ) relaxations of a neutral species, with its vibrations, and its single points in four functionals and with spin–orbit coupling, and its ions at that structure, its Hartree–Fock orbitals and its dipole in small fields, in PySCF, 4 runs (1 to 5 atoms): 18 to 1,871 s each on 4 vCPUs (AMD EPYC).", "ωB97X-D3(BJ) relaxations of a cation, with its vibrations, and its single points in four functionals and with spin–orbit coupling, in PySCF, 4 runs (1 to 5 atoms): 17 to 790 s each on 4 vCPUs (AMD EPYC).", "ωB97X-D3(BJ) relaxations of an anion, with its vibrations, and its single points in four functionals and with spin–orbit coupling, in PySCF, 3 runs (1 to 5 atoms): 22 to 1,245 s each on 4 vCPUs (AMD EPYC).", "CCSD(T) in a quadruple-zeta basis, in PySCF, 5 runs (1 to 2 atoms): 7 to 16 s each on 4 vCPUs (AMD EPYC).", "ωB97X-D3(BJ) relaxations of an anion, in PySCF (2 atoms): 14 s on 4 vCPUs (AMD EPYC).", "a repeat of a neutral's Hartree–Fock orbitals, in PySCF (6 atoms): 16 s on 16 vCPUs (AMD EPYC)."]}